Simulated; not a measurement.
{"formula": "Ni3Pd2", "space_group": "R-3m", "property": "magnetic moments under pressure", "method": {"name": "r²SCAN, from cells of slightly less and more volume with the shape and atoms relaxed, at 0 K", "program": "dft", "known_error": "In our tests of r²SCAN on three strongly magnetic metals, the net moment's fall with pressure was within 12% of the measured one in two of them, but three times too small in YFe₂, and in 29 crystals whose d ln m/d ln V was 1 or more, another meta-GGA found no magnetic order in half, and typically differed by a factor of two in the rest."}, "notes": ["The remaining notes are on the crystal's structure and ground state.", "r²SCAN can give a metal moments that are too large, or that the real one lacks, and can choose the wrong order."], "caution": "The crystal's structure or ground state is in some doubt; see the notes after the results.", "values": {"log_moment_slope_with_log_volume": 0.69, "hydrostatic_bulk_modulus_GPa": 186}, "structure": {"cell": {"a": 2.64, "c": 31.405}, "sites": [["Ni", "3a", 0, 0, 0], ["Ni", "6c", 0, 0, 0.3949], ["Pd", "6c", 0, 0, 0.2048]], "relaxed_in": "r²SCAN", "starting_structure": "a calculated one from the Alexandria database"}, "ground_state": {"method": "r²SCAN", "program": "dft", "energy_above_hull_meV_per_atom": 77, "magnetic_order": "antiferromagnetic", "kind_of_order_is_decided_in_this_method": false}, "notes_on_the_results": {"notes": ["With 2% less and more volume (steps of 0.02 in ln V), and the shape and atoms relaxed, in the same magnetic order, the pressure changes by +3.91 and −3.52 GPa, which is a bulk modulus of 186 GPa. Each 1% of volume changes a by 0.33% and c by 0.34%.", "The integral of the spin density's size, which is 0.69 μB per atom, changes by −1.38% when squeezed and by +1.39% when stretched, so d ln m/d ln V is 0.69.", "The remaining notes are on the crystal's structure and ground state.", "The magnetic order is undecided, since the lowest states are too close to rank with confidence."]}, "run_times": {"this_property": ["r²SCAN relaxation in a fixed cell, 5 runs (10 atoms, 722 k-points, spin-polarised): from 18 s (1 step) to 23 s (3 steps) on 16 vCPUs (AMD EPYC), summing to 1.7 min."]}}